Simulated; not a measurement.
{"material": "Pb(001) on HfC(001) (rock salt structure)", "family": "metal films on conducting carbides and nitrides", "design": {"metal": "Pb(001)", "substrate": "HfC(001)"}, "interface": "Pb(001) on HfC(001) (rock salt structure)", "metal_structure": "fcc", "model": "A clean film on a clean face, at 0 K. It is strained to a common cell with at least six of its atoms to a layer, and never to a smaller one or a multiple of that, even where the two lattices match, so it usually meets the face at many different sites. The work of adhesion is the work to part them, or twice the metal's surface energy if that is less. The contact angle follows from it by the Young–Dupré equation.", "method": "r²SCAN+rVV10 with PAW at 450 eV, in the DFT code. The learned potential PET-MAD searched for the face's reconstruction and the film's placing, and DFT relaxed the lowest that it found, with the ceramic's lower half held and the film's outer layers rigid. There is no dipole correction. Each material's crystal and surface energy, and an insulator's band edges, were calculated once beforehand, and aren't among this design's timed runs.", "check_against_measurements": {"summary": "The work of adhesion was compared with published wetting, mostly read at second hand (Samsonov 1980, Xiao 1996, Nicholas 1998, Frage 2002, and others). Nearly all is of liquid drops, whose works were divided by 0.78, the median ratio of the liquids' measured tensions to the calculated surface energies. Only six pairs on these crystals were scored, too few for a verdict. Changes between Ag, Cu, Co and Ni on TiN were 0.89 J/m² off, against 1.68 for predicting none. The one change of substrate was 2.7 J/m² off, against a single doubtful angle for Co on ZrN, so the least change is supported only for a change of metal. On TiN and TiC, Ag, Cu, Co and Sn came out 0.5 to 1.2 J/m² too high. Pairs that reacted in the laboratory or were disputed were left out, though some are allowed here, such as Co on TiC. The angle was not scored, and the height is unchecked. Those six are all on the rock salt structure. Two that were found later, Cu on Mo₂C and Ag on Ti₂SnC, were missed by 0.1 and 0.2 J/m². The second was calculated to wet fully, so its value is just twice silver's surface energy. The other structures are unchecked, as are films of Sb, Bi and compounds.", "properties": {"work of adhesion": {"bar": "missed, with an error in a change of 1.30 J/m² where at most 0.45 was allowed, on 4 independent changes where 8 were needed", "least_change_taken_as_resolved": "1.5 J/m²"}}}, "work_of_adhesion_J_per_m2": 0.93, "work_to_part_J_per_m2": 0.93, "work_to_part_before_sides_relax_J_per_m2": 1.23, "work_to_part_by_PET_MAD_J_per_m2": 0.67, "given_back_as_sides_relax_J_per_m2": {"film": 0.28, "ceramic": 0.02}, "contact_angle_degrees": 6, "metal_surface_energy_J_per_m2": 0.47, "ceramic_surface_energy_mean_of_both_faces_J_per_m2": 2.18, "first_layer_above_highest_ceramic_atom_angstrom": 2.76, "first_layer_to_nearest_ceramic_atom": {"Pb–C": {"least_angstrom": 2.47, "mean_angstrom": 3.04, "film_atoms": 8, "film_atoms_near_the_least": 4, "near_means_within_angstrom": 0.35}, "Pb–Hf": {"least_angstrom": 3.23, "mean_angstrom": 3.24, "film_atoms": 8, "film_atoms_near_the_least": 8, "near_means_within_angstrom": 0.35}}, "in_the_top_angstrom_of_a_cell_of_the_bare_face": "1 C and 1 Hf", "area_angstrom2": 96.5, "film_principal_strains": [-0.0087, -0.0087], "angle_as_laid_between_film_shortest_in_plane_bond_and_face_shortest_repeat_degrees": 45.0, "k_mesh": [3, 3, 1], "structure_relaxed_by_PET_MAD": {"cell_angstrom": [[9.822, 0.0, 0.0], [0.0, 9.822, 0.0], [0.0, 0.0, 28.563]], "elements": ["C", "C", "C", "C", "C", "C", "C", "C", "C", "Hf", "Hf", "Hf", "Hf", "Hf", "Hf", "Hf", "Hf", "Hf", "C", "C", "C", "C", "C", "C", "C", "C", "C", "Hf", "Hf", "Hf", "Hf", "Hf", "Hf", "Hf", "Hf", "Hf", "C", "C", "C", "C", "C", "C", "C", "C", "C", "Hf", "Hf", "Hf", "Hf", "Hf", "Hf", "Hf", "Hf", "Hf", "C", "C", "C", "C", "C", "C", "C", "C", "C", "Hf", "Hf", "Hf", "Hf", "Hf", "Hf", "Hf", "Hf", "Hf", "Pb", "Pb", "Pb", "Pb", "Pb", "Pb", "Pb", "Pb", "Pb", "Pb", "Pb", "Pb", "Pb", "Pb", "Pb", "Pb", "Pb", "Pb", "Pb", "Pb", "Pb", "Pb", "Pb", "Pb", "Pb", "Pb", "Pb", "Pb", "Pb", "Pb", "Pb", "Pb"], "positions_angstrom": [[1.637, 1.636, 5.5], [1.637, 4.911, 5.5], [1.637, 8.185, 5.5], [4.911, 1.636, 5.5], [4.911, 4.911, 5.5], [4.911, 8.185, 5.5], [8.185, 1.636, 5.5], [8.185, 4.911, 5.5], [8.185, 8.185, 5.5], [0.0, 0.0, 5.581], [0.0, 3.274, 5.581], [0.0, 6.548, 5.581], [3.274, 0.0, 5.581], [3.274, 3.274, 5.581], [3.274, 6.548, 5.581], [6.548, 0.0, 5.581], [6.548, 3.274, 5.581], [6.548, 6.548, 5.581], [0.0, 0.0, 7.819], [0.0, 3.274, 7.819], [0.0, 6.548, 7.819], [3.274, 0.0, 7.819], [3.274, 3.274, 7.819], [3.274, 6.548, 7.819], [6.548, 0.0, 7.819], [6.548, 3.274, 7.819], [6.548, 6.548, 7.819], [1.637, 1.637, 7.819], [1.637, 4.911, 7.819], [1.637, 8.185, 7.819], [4.911, 1.637, 7.819], [4.911, 4.911, 7.819], [4.911, 8.185, 7.819], [8.185, 1.637, 7.819], [8.185, 4.911, 7.819], [8.185, 8.185, 7.819], [1.642, 1.634, 10.161], [1.636, 4.906, 10.142], [1.636, 8.185, 10.142], [4.908, 1.634, 10.161], [4.914, 4.906, 10.142], [4.914, 8.185, 10.142], [8.187, 1.634, 10.159], [8.186, 4.913, 10.161], [8.187, 8.178, 10.161], [-0.0, 0.003, 10.112], [-0.001, 3.272, 10.112], [-0.007, 6.548, 10.114], [3.276, 0.01, 10.114], [3.276, 3.264, 10.114], [3.276, 6.549, 10.096], [6.553, 0.003, 10.112], [6.554, 3.272, 10.111], [6.561, 6.549, 10.114], [9.824, -0.002, 12.433], [9.824, 3.274, 12.432], [9.824, 6.548, 12.466], [3.274, -0.001, 12.465], [3.275, 3.275, 12.465], [3.275, 6.548, 12.396], [6.549, -0.002, 12.432], [6.548, 3.274, 12.431], [6.547, 6.548, 12.464], [1.612, 1.637, 12.402], [1.644, 4.914, 12.341], [1.644, 8.182, 12.34], [4.944, 1.637, 12.402], [4.912, 4.915, 12.342], [4.912, 8.182, 12.341], [8.188, 1.638, 12.381], [8.189, 4.882, 12.402], [8.19, 8.214, 12.401], [10.348, 6.535, 14.976], [8.195, 4.01, 15.573], [10.578, 11.45, 15.568], [8.197, 9.069, 15.563], [6.05, 6.539, 14.978], [13.108, 3.769, 14.975], [5.819, 11.456, 15.575], [13.114, 9.307, 14.977], [13.131, 6.516, 17.654], [10.736, 4.149, 17.872], [13.116, 11.437, 17.944], [10.747, 8.9, 17.859], [8.214, 6.533, 17.937], [5.686, 4.143, 17.89], [8.226, 11.424, 18.11], [5.68, 8.914, 17.873], [10.674, 6.529, 20.586], [8.218, 4.073, 20.586], [10.674, 11.44, 20.586], [8.218, 8.984, 20.586], [5.763, 6.529, 20.586], [13.13, 4.073, 20.586], [5.763, 11.44, 20.586], [13.13, 8.984, 20.586], [13.13, 6.529, 23.063], [10.674, 4.073, 23.063], [13.13, 11.44, 23.063], [10.674, 8.984, 23.063], [8.218, 6.529, 23.063], [5.763, 4.073, 23.063], [8.218, 11.44, 23.063], [5.763, 8.984, 23.063]]}, "structure_relaxed_by_DFT": {"cell_angstrom": [[9.822, 0.0, 0.0], [0.0, 9.822, 0.0], [0.0, 0.0, 28.563]], "elements": ["C", "C", "C", "C", "C", "C", "C", "C", "C", "Hf", "Hf", "Hf", "Hf", "Hf", "Hf", "Hf", "Hf", "Hf", "C", "C", "C", "C", "C", "C", "C", "C", "C", "Hf", "Hf", "Hf", "Hf", "Hf", "Hf", "Hf", "Hf", "Hf", "C", "C", "C", "C", "C", "C", "C", "C", "C", "Hf", "Hf", "Hf", "Hf", "Hf", "Hf", "Hf", "Hf", "Hf", "C", "C", "C", "C", "C", "C", "C", "C", "C", "Hf", "Hf", "Hf", "Hf", "Hf", "Hf", "Hf", "Hf", "Hf", "Pb", "Pb", "Pb", "Pb", "Pb", "Pb", "Pb", "Pb", "Pb", "Pb", "Pb", "Pb", "Pb", "Pb", "Pb", "Pb", "Pb", "Pb", "Pb", "Pb", "Pb", "Pb", "Pb", "Pb", "Pb", "Pb", "Pb", "Pb", "Pb", "Pb", "Pb", "Pb"], "positions_angstrom": [[1.637, 1.636, 5.5], [1.637, 4.911, 5.5], [1.637, 8.185, 5.5], [4.911, 1.636, 5.5], [4.911, 4.911, 5.5], [4.911, 8.185, 5.5], [8.185, 1.636, 5.5], [8.185, 4.911, 5.5], [8.185, 8.185, 5.5], [0.0, 0.0, 5.581], [0.0, 3.274, 5.581], [0.0, 6.548, 5.581], [3.274, 0.0, 5.581], [3.274, 3.274, 5.581], [3.274, 6.548, 5.581], [6.548, 0.0, 5.581], [6.548, 3.274, 5.581], [6.548, 6.548, 5.581], [0.0, 0.0, 7.819], [0.0, 3.274, 7.819], [0.0, 6.548, 7.819], [3.274, 0.0, 7.819], [3.274, 3.274, 7.819], [3.274, 6.548, 7.819], [6.548, 0.0, 7.819], [6.548, 3.274, 7.819], [6.548, 6.548, 7.819], [1.637, 1.637, 7.819], [1.637, 4.911, 7.819], [1.637, 8.185, 7.819], [4.911, 1.637, 7.819], [4.911, 4.911, 7.819], [4.911, 8.185, 7.819], [8.185, 1.637, 7.819], [8.185, 4.911, 7.819], [8.185, 8.185, 7.819], [1.643, 1.637, 10.144], [1.635, 4.909, 10.133], [1.635, 8.187, 10.133], [4.906, 1.637, 10.144], [4.913, 4.909, 10.133], [4.913, 8.187, 10.133], [8.185, 1.637, 10.141], [8.185, 4.916, 10.144], [8.185, 8.18, 10.144], [-0.003, 0.003, 10.112], [-0.003, 3.27, 10.112], [-0.01, 6.548, 10.105], [3.274, 0.01, 10.105], [3.274, 3.263, 10.105], [3.274, 6.548, 10.101], [6.552, 0.003, 10.112], [6.552, 3.27, 10.112], [6.559, 6.548, 10.105], [9.82, 0.003, 12.423], [9.82, 3.27, 12.423], [9.826, 6.548, 12.453], [3.275, -0.004, 12.453], [3.274, 3.277, 12.452], [3.275, 6.548, 12.397], [6.552, 0.003, 12.422], [6.552, 3.27, 12.422], [6.546, 6.548, 12.453], [1.612, 1.636, 12.397], [1.636, 4.909, 12.339], [1.636, 8.186, 12.339], [4.937, 1.636, 12.396], [4.913, 4.909, 12.339], [4.913, 8.186, 12.339], [8.185, 1.637, 12.387], [8.186, 4.885, 12.396], [8.186, 8.211, 12.397], [10.319, 6.543, 14.882], [8.2, 4.056, 15.537], [10.627, 11.449, 15.543], [8.201, 9.021, 15.542], [6.072, 6.543, 14.88], [13.105, 3.754, 14.881], [5.772, 11.449, 15.535], [13.105, 9.33, 14.881], [13.119, 6.535, 17.912], [10.678, 4.095, 17.847], [13.116, 11.445, 17.921], [10.678, 8.975, 17.85], [8.208, 6.536, 17.921], [5.738, 4.093, 17.845], [8.209, 11.444, 18.029], [5.737, 8.977, 17.847], [10.666, 6.53, 20.451], [8.211, 4.074, 20.451], [10.666, 11.441, 20.451], [8.211, 8.986, 20.451], [5.755, 6.53, 20.451], [13.122, 4.074, 20.451], [5.755, 11.441, 20.451], [13.122, 8.986, 20.451], [13.122, 6.53, 22.928], [10.666, 4.074, 22.928], [13.122, 11.441, 22.928], [10.666, 8.986, 22.928], [8.211, 6.53, 22.928], [5.755, 4.074, 22.928], [8.211, 11.441, 22.928], [5.755, 8.986, 22.928]]}, "run_times": ["search of a film's placings with PET-MAD (104 atoms): 83 s on 16 vCPUs (AMD EPYC).", "r²SCAN+rVV10 relaxation of a slab, 5 runs (32 to 104 atoms): 20 to 594 s each on 16 vCPUs (AMD EPYC, Intel Xeon)."]}